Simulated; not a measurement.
{"formula": "Rb2AgCrCl6", "space_group": "P-3m1", "property": "band gap", "method": {"name": "HSE06, without phonons or spin–orbit coupling", "program": "dft", "known_error": "In our tests on 44 magnetic insulators of 3d metals, HSE06 missed the measured gap, mostly an edge of absorption, by 0.7 eV on average, and was usually too wide."}, "notes": ["Whether the gap is direct is judged in the zone of the magnetic cell, which is twice as large as the crystal's primitive cell and folds its bands.", "Excitations within a partly filled d shell can absorb light far below this gap.", "The remaining notes are on the crystal's structure and ground state.", "r²SCAN+U+rVV10 can choose the wrong magnetic order, or give one to a crystal that really has none."], "values": {"band_gap_eV": 3.13, "gap_type": "direct", "least_direct_gap_eV": 3.13, "sizes_of_the_largest_moments_within_atomic_spheres_μB": {"Cr": 2.79}}, "structure": {"cell": {"a": 6.931, "c": 6.403}, "sites": [["Rb", "2d", "1/3", "2/3", 0.2772], ["Ag", "1a", 0, 0, 0], ["Cr", "1b", 0, 0, 0.5], ["Cl", "6i", 0.1629, 0.8371, 0.7107]], "relaxed_in": "r²SCAN+U+rVV10 (U = 1 eV on Cr)", "starting_structure": "a calculated one, made by putting other elements into a structure from the Materials Project or the Crystallography Open Database and relaxing it with the learned potential PET-OMat"}, "ground_state": {"method": "r²SCAN+U+rVV10", "program": "dft", "energy_above_hull_meV_per_atom": 16, "band_gap_eV": 1.92, "magnetic_order": "antiferromagnetic"}, "run_times": {"this_property": ["HSE06 single point with band energies (20 atoms, 18 k-points, bands at 6 k-points, spin-polarised): 3.5 min on 16 vCPUs (Intel Xeon)."]}}